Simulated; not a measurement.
{"formula": "ZnSnO3", "space_group": "R-3c", "property": "refractive index and optical absorption", "method": {"name": "r²SCAN by independent particles, moved to HSE06's gap, without excitons, local fields, phonons or spin–orbit coupling", "program": "dft", "known_error": "In our tests on 54 crystals with direct gaps over 1.2 eV, it missed the refractive index measured below the gap by 3% on average, while Abbe numbers were about a quarter too high, and absorption near the edge was often only half the measured."}, "notes": ["The onsets share the error of HSE06's gap. In our tests on 31 oxides and halides of Zn, Cd, Ga, In, Ge, Sn or Sb, HSE06's gap was nearly always narrower than the measured one, by 0.55 eV on average.", "The remaining notes are on the crystal's structure and ground state.", "The gap of an oxide of Zn, Cd, In or tetravalent Sn in r²SCAN is often half the real one."], "caution": "The crystal's structure or ground state is in some doubt; see the notes after the results.", "structure": {"cell": {"a": 5.306, "c": 14.04}, "sites": [["Zn", "6a", 0, 0, 0.25], ["Sn", "6b", 0, 0, 0], ["O", "18e", 0.3611, 0, 0.25]], "relaxed_in": "r²SCAN", "starting_structure": "a calculated one from the Open Quantum Materials Database"}, "values": {"refractive_index_at_long_wavelengths": 1.97, "electronic_permittivity": 3.88, "refractive_index_at_589_nm": 2.02, "refractive_index_at_589_nm_by_polarisation": {"across c": 2.03, "along c": 1.99}, "birefringence_at_long_wavelengths": 0.041, "birefringence_at_589_nm": 0.042, "abbe_number": 26, "onset_of_direct_absorption_at_1_per_μm_eV": 3.51, "onset_above_band_gap_eV": 0.35, "onset_of_direct_absorption_at_10_per_μm_eV": 4.35, "direct_absorption_at_589_nm_per_μm": 0, "efficiency_of_an_ideal_solar_cell_0.5_μm_thick_by_direct_absorption_percent": 1.3}, "ground_state": {"method": "r²SCAN", "program": "dft", "energy_above_hull_meV_per_atom": 50, "magnetic_order": "none"}, "notes_on_the_results": {"notes": ["Every transition is moved up by 1.14 eV, which makes the least direct gap 3.15 eV, as in HSE06. That is also its band gap.", "The transition across r²SCAN's least direct gap, at Γ, is forbidden or nearly so: its Kane energy 2|p|²/m is under 0.01 eV. The first transition at that point whose mean Kane energy is 1 eV or more lies 0.35 eV higher.", "Direct absorption that is under 1 per μm, but can still matter in a thick piece, begins at the least direct gap of 3.15 eV.", "The polarisations' onsets lie close together: their spread, from where one reaches 1 per μm to where all do, is 0.06 eV.", "Up to 10 eV, the mean ε₂, smoothed, has a peak of 4.0 at 8.7 eV.", "Sunlight (AM1.5G) offers 1.2 mA/cm² above the band gap of 3.15 eV, of which a film 500 nm thick on a mirror, with no reflection at its front, absorbs 0.5. With only the radiative loss of a perfect absorber with that gap, a film's efficiency would be 1.3%.", "The remaining notes are on the crystal's structure and ground state.", "Another structure of this formula, one from the Materials Project in space group R3c, lies 18 meV per atom below the crystal."]}, "run_times": {"this_property": ["HSE06 single point with band energies (10 atoms, 108 k-points, bands at 2 k-points): 16 s on 16 vCPUs (AMD EPYC).", "r²SCAN single point with independent-particle optics, 2 runs (10 atoms, 162 k-points): 9 s (1 k-point for the optics, 15 empty bands) and 4.1 min (27 empty bands) on 4 vCPUs (AMD EPYC).", "Together these used 21 vCPU-minutes."]}}